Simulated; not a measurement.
{"formula": "Tb3CuSiS7", "space_group": "P6_3", "property": "piezoelectric response", "method": {"name": "r²SCAN, from the Berry phases and stresses of strained cells, the Born charges and the vibrations at Γ, at 0 K", "program": "our DFT code", "known_error": "In our tests of r²SCAN on three crystals like wurtzite, d₃₃ was 2 to 20% from the measured one, and a soft crystal's coefficients, or those whose electrons' and atoms' parts largely cancel, can be much further off; none of those tests used our PAW files with 4f in the core."}, "notes": ["The coefficients are the independent ones of one domain, in Voigt's notation, with x along a and y in the plane of a and b. e is for a held strain, and d for a free crystal. Both change sign in the inverted crystal.", "The remaining notes are on the crystal's structure and ground state.", "Tb is calculated as trivalent, with its 4f electrons held in the core, so their moment and levels are left out. Its PAW file is pslibrary's, regenerated with an added f projector that was set by agreement with VASP.", "r²SCAN puts Cu's and Ag's filled d levels too high, so such a compound's gap is typically 0.6 to 1.1 eV too narrow, and can close."], "structure": {"cell": {"a": 9.91, "c": 5.696}, "sites": [["Tb", "6c", 0.128, 0.3572, 0], ["Cu", "2a", 0, 0, 0.4608], ["Si", "2b", "1/3", "2/3", 0.589], ["S", "2b", "1/3", "2/3", 0.2205], ["S", "6c", 0.0928, 0.256, 0.4751], ["S", "6c", 0.1076, 0.5842, 0.7367]], "relaxed_in": "r²SCAN", "starting_structure": "a calculated one from the Materials Project"}, "values": {"largest_longitudinal_e_C_per_m2": 1.35, "largest_longitudinal_d_pC_per_N": 24.3, "largest_shear_d_pC_per_N": 27.7, "size_of_hydrostatic_d_pC_per_N": 4.6, "largest_longitudinal_g_mV_m_per_N": 129, "largest_thickness_coupling_k2_percent": 10.9, "largest_shear_thickness_coupling_k2_percent": 12.4, "largest_clamped_film_e31f_C_per_m2": 1.18, "largest_harvesting_figure_GPa": 8.4, "e_C_per_m2": {"e14": -0.08, "e15": -0.28, "e31": -0.43, "e33": 1.35}, "d_pC_per_N": {"d14": -1.9, "d15": -6.9, "d31": -9.9, "d33": 24.3}, "elastic_constants_GPa": {"C11": 138, "C12": 44.0, "C13": 55.9, "C33": 101, "C44": 41.1}}, "ground_state": {"method": "r²SCAN", "program": "our DFT code", "energy_above_hull_meV_per_atom": 0, "magnetic_order_without_4f_moments": "none"}, "notes_on_the_results": {"notes": ["The longitudinal e is largest in size along c, at +1.35 C/m². Of that, +0.17 comes from the electrons with the atoms held, and +1.18 from the atoms' shifts, to which the vibration at 173 cm⁻¹ (66% S and 25% Tb, by kinetic energy) gives +0.76.", "A plate's most nearly longitudinal thickness vibration has a coupling k² of up to 10.9%, with the plate's normal along c. Along it, the static permittivity with the cell held is 16.6, and the stiffness against stretching is 101 GPa. A shear thickness vibration's k² is up to 12.4%, with the normal along any direction 33° from c. Its motion is along (x, y, z) = (0.78, −0.03, −0.63) if the normal lies between x and z, with an e of 0.80 C/m² in size and a stiffness at zero field of 31.7 GPa. The static permittivity along that normal is 15.9.", "In a film that its substrate holds in the plane, the transverse coefficient e₃₁,f, which is the charge on its faces for a stretch in the plane, is up to 1.18 C/m² in size, with the film's normal along c. With that normal, e₃₁,f is −1.18 C/m² for any stretch in the plane. Of the −1.18, −0.14 comes from the electrons with the atoms held, and −1.04 from the atoms' shifts. The harvesting figure e₃₁,f²/ε is up to 8.4 GPa, with the normal along c, where the film's relative permittivity is 18.6.", "In size, the largest longitudinal d is 24.3 pC/N, along c. The largest voltage coefficient g of a plate with electrodes on its faces, which is d over the free crystal's permittivity, both along its normal, is 129 mV m/N, along c. The largest shear coefficient of any cut is 27.7 pC/N in size, with the field along any direction 34° from c, and the shear in a plane that contains the field. The hydrostatic coefficient, which is the polarisation that an equal pressure on all sides gives, is 4.6 pC/N in size. For a field along the polar axis, in whichever sense gives the larger result, the least of the three principal strain coefficients is −9.9 pC/N."]}, "run_times": {"this_property": ["Our DFT code, r²SCAN DFPT Γ-point phonons, permittivity and Born charges with their ground state (24 atoms, 45 k-points, 288-point k-mesh for the field's response in a reduced basis): 22 min on 16 vCPUs (AMD EPYC).", "Our DFT code, r²SCAN single point with Berry-phase polarisation, 3 runs (24 atoms, 45 k-points): 37 to 41 s each on 4 vCPUs (AMD EPYC), summing to 1.9 min.", "Our DFT code, r²SCAN single point with Berry-phase polarisation, 2 runs (24 atoms, 45 k-points): 19 to 25 s each on 16 vCPUs (AMD EPYC).", "Together these used 6.1 vCPU-hours."]}}